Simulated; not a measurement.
{"formula": "Ni6InAs", "space_group": "P4/mmm", "property": "magnetic moments under pressure", "method": {"name": "r²SCAN, from cells of slightly less and more volume with the shape and atoms relaxed, at 0 K", "program": "dft", "known_error": "In our tests of r²SCAN on three strongly magnetic metals, the net moment's fall with pressure was within 12% of the measured one in two of them, but three times too small in YFe₂, and in 29 crystals whose d ln m/d ln V was 1 or more, another meta-GGA found no magnetic order in half, and typically differed by a factor of two in the rest."}, "caution": "The crystal's structure or ground state is in some doubt; see the notes after the results.", "structure": {"cell": {"a": 3.625, "c": 7.216}, "sites": [["Ni", "1a", 0, 0, 0], ["Ni", "1b", 0, 0, 0.5], ["Ni", "4i", 0, 0.5, 0.2662], ["In", "1c", 0.5, 0.5, 0], ["As", "1d", 0.5, 0.5, 0.5]], "relaxed_in": "r²SCAN", "starting_structure": "a calculated one from the Alexandria database"}, "values": {"log_moment_slope_with_log_volume": 5.71, "hydrostatic_bulk_modulus_GPa": 190}, "ground_state": {"method": "r²SCAN", "program": "dft", "energy_above_hull_meV_per_atom": 46, "magnetic_order": "ferromagnetic", "kind_of_order_is_decided_in_this_method": false}, "notes_on_the_results": {"notes": ["With 2% less and more volume (steps of 0.02 in ln V), and the shape and atoms relaxed, in the same magnetic order, the pressure changes by +3.99 and −3.62 GPa, which is a bulk modulus of 190 GPa. Each 1% of volume changes a by 0.34% and c by 0.32%.", "The integral of the spin density's size, which is 0.06 μB per atom, changes by −11.49% when squeezed and by +11.33% when stretched, so d ln m/d ln V is 5.71. The net moment changes by −0.034 and +0.033 μB per formula unit.", "The remaining notes are on the crystal's structure and ground state.", "The magnetic order is undecided, since the lowest states are too close to rank with confidence. DFT often gives a metal weak moments that the real one lacks, so this one's may not be real."]}, "run_times": {"this_property": ["r²SCAN relaxation in a fixed cell, 5 runs (8 atoms, 968 k-points, spin-polarised): from 14 s (1 step) to 20 s (3 steps) on 16 vCPUs (AMD EPYC), summing to 87 s."]}}